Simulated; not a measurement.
{"formula": "BaNb3O7N", "space_group": "Cm", "property": "electric field gradients and quadrupole couplings", "method": {"name": "r²SCAN", "program": "dft", "known_error": "In our tests on 74 crystals, 83 quadrupole couplings of various elements lay typically 10% from the measured ones, and within 25% four times in five, though small ones can be far off."}, "notes": ["The gradients are for atoms at rest. Vzz is the tensor's principal value of largest size. A coupling is the size of eQVzz/h, for the isotope's tabulated quadrupole moment Q (Stone, IAEA, INDC(NDS)-0833, 2021). A site's number counts its element's sites in the structure's order.", "The remaining notes are on the crystal's structure and ground state.", "The gap in r²SCAN is typically 20 to 30% too narrow, by our tests."], "caution": "Some of these results are doubtful; see the notes after them.", "values": {"sites": {"Ba1": {"Vzz_1e21_V_per_m2": -9.24, "asymmetry": 0.92, "isotope": "137Ba", "quadrupole_coupling_size_MHz": 52.7, "highest_NQR_line_MHz": 29.9}, "Ba2": {"Vzz_1e21_V_per_m2": -14.9, "asymmetry": 0.33, "isotope": "137Ba", "quadrupole_coupling_size_MHz": 84.9, "highest_NQR_line_MHz": 43.2}, "Nb1": {"Vzz_1e21_V_per_m2": 2.08, "asymmetry": 0.2, "Vzz_axis": "at 25° to its shortest bond (to O)", "isotope": "93Nb", "quadrupole_coupling_size_MHz": 16.1, "highest_NQR_line_MHz": 2.68}, "Nb2": {"Vzz_1e21_V_per_m2": -6.87, "asymmetry": 0.5, "Vzz_axis": "along b", "isotope": "93Nb", "quadrupole_coupling_size_MHz": 53.2, "highest_NQR_line_MHz": 8.68}, "Nb3": {"Vzz_1e21_V_per_m2": 2.85, "asymmetry": 0.99, "isotope": "93Nb", "quadrupole_coupling_size_MHz": 22.1, "highest_NQR_line_MHz": 3.36}, "Nb4": {"Vzz_1e21_V_per_m2": 5.1, "asymmetry": 0.94, "Vzz_axis": "at 34° to its shortest bond (to N)", "isotope": "93Nb", "quadrupole_coupling_size_MHz": 39.4, "highest_NQR_line_MHz": 6.07}, "Nb5": {"Vzz_1e21_V_per_m2": -11.5, "asymmetry": 0.34, "Vzz_axis": "towards a neighbouring O", "isotope": "93Nb", "quadrupole_coupling_size_MHz": 89.3, "highest_NQR_line_MHz": 14.7}, "Nb6": {"Vzz_1e21_V_per_m2": -3.84, "asymmetry": 0.27, "Vzz_axis": "at 37° to its shortest bond (to N)", "isotope": "93Nb", "quadrupole_coupling_size_MHz": 29.7, "highest_NQR_line_MHz": 4.92}, "O1": {"Vzz_1e21_V_per_m2": -4.52, "asymmetry": 0.53, "isotope": "17O", "quadrupole_coupling_size_MHz": 2.8, "highest_NQR_line_MHz": 0.799}, "O2": {"Vzz_1e21_V_per_m2": -2.8, "asymmetry": 0.35, "isotope": "17O", "quadrupole_coupling_size_MHz": 1.74, "highest_NQR_line_MHz": 0.509}, "O3": {"Vzz_1e21_V_per_m2": 2.49, "asymmetry": 0.33, "isotope": "17O", "quadrupole_coupling_size_MHz": 1.54, "highest_NQR_line_MHz": 0.452}, "O4": {"Vzz_1e21_V_per_m2": 1.92, "asymmetry": 0.92, "isotope": "17O", "quadrupole_coupling_size_MHz": 1.19, "highest_NQR_line_MHz": 0.319}, "O5": {"Vzz_1e21_V_per_m2": -2.01, "asymmetry": 0.56, "isotope": "17O", "quadrupole_coupling_size_MHz": 1.25, "highest_NQR_line_MHz": 0.355}, "O6": {"Vzz_1e21_V_per_m2": 1.41, "asymmetry": 0.14, "isotope": "17O", "quadrupole_coupling_size_MHz": 0.875, "highest_NQR_line_MHz": 0.261}, "O7": {"Vzz_1e21_V_per_m2": -2.98, "asymmetry": 0.56, "isotope": "17O", "quadrupole_coupling_size_MHz": 1.84, "highest_NQR_line_MHz": 0.525}, "O8": {"Vzz_1e21_V_per_m2": -2.12, "asymmetry": 0.2, "isotope": "17O", "quadrupole_coupling_size_MHz": 1.31, "highest_NQR_line_MHz": 0.39}, "O9": {"Vzz_1e21_V_per_m2": 2.55, "asymmetry": 0.37, "isotope": "17O", "quadrupole_coupling_size_MHz": 1.58, "highest_NQR_line_MHz": 0.461}, "O10": {"Vzz_1e21_V_per_m2": 0.41, "asymmetry": 0.23, "isotope": "17O", "quadrupole_coupling_size_MHz": 0.256, "highest_NQR_line_MHz": 0.076}, "O11": {"Vzz_1e21_V_per_m2": -3.67, "asymmetry": 0.19, "isotope": "17O", "quadrupole_coupling_size_MHz": 2.27, "highest_NQR_line_MHz": 0.676}, "O12": {"Vzz_1e21_V_per_m2": 3.5, "asymmetry": 0.39, "isotope": "17O", "quadrupole_coupling_size_MHz": 2.17, "highest_NQR_line_MHz": 0.633}, "O13": {"Vzz_1e21_V_per_m2": 2.97, "asymmetry": 0.98, "isotope": "17O", "quadrupole_coupling_size_MHz": 1.84, "highest_NQR_line_MHz": 0.488}, "O14": {"Vzz_1e21_V_per_m2": 2.49, "asymmetry": 0.33, "isotope": "17O", "quadrupole_coupling_size_MHz": 1.54, "highest_NQR_line_MHz": 0.453}, "N1": {"Vzz_1e21_V_per_m2": -4.31, "asymmetry": 0.02, "isotope": "14N", "quadrupole_coupling_size_MHz": 2.13, "highest_NQR_line_MHz": 1.61}, "N2": {"Vzz_1e21_V_per_m2": -3.05, "asymmetry": 0.62, "isotope": "14N", "quadrupole_coupling_size_MHz": 1.51, "highest_NQR_line_MHz": 1.36}}}, "structure": {"cell": {"a": 20.93, "b": 3.834, "c": 8.969, "beta": 89.1}, "sites": [["Ba", "2a", 0, 0, 0], ["Ba", "2a", 0.0264, 0, 0.5388], ["Nb", "2a", 0.2463, 0, 1.0236], ["Nb", "2a", 0.3779, 0, 0.3207], ["Nb", "2a", 0.3712, 0, 0.7051], ["Nb", "2a", 0.6373, 0, 0.8298], ["Nb", "2a", 0.6406, 0, 0.2257], ["Nb", "2a", 0.7634, 0, 0.5245], ["O", "2a", 0.1626, 0, 0.1896], ["O", "2a", 0.1595, 0, 0.8846], ["O", "2a", 0.2971, 0, 0.5164], ["O", "2a", 0.308, 0, 0.1709], ["O", "2a", 0.2976, 0, 0.8586], ["O", "2a", 0.4253, 0, 0.5221], ["O", "2a", 0.4321, 0, 0.8414], ["O", "2a", 0.4461, 0, 0.1984], ["O", "2a", 0.5782, 0, 0.3655], ["O", "2a", 0.5891, 0, 0.0487], ["O", "2a", 0.7181, 0, 0.3483], ["O", "2a", 0.7224, 0, 0.0327], ["O", "2a", 0.8504, 0, 0.677], ["O", "2a", 0.8628, 0, 0.3528], ["N", "2a", 0.5628, 0, 0.7371], ["N", "2a", 0.7026, 0, 0.6639]], "relaxed_in": "r²SCAN", "starting_structure": "a calculated one from the Materials Project"}, "ground_state": {"method": "r²SCAN", "program": "dft", "energy_above_hull_meV_per_atom": 102, "magnetic_order": "none"}, "notes_on_the_results": {"notes": ["By Löwdin's projections, Nb2's d orbitals hold 3.04 electrons, and dxy + dx²−y² − (dxz + dyz)/2 − dz² is +0.05, with z along the axis of Vzz; Nb4's d orbitals hold 3.33 electrons, and dxy + dx²−y² − (dxz + dyz)/2 − dz² is −0.23, with z along the axis of Vzz; Nb5's d orbitals hold 3.06 electrons, and dxy + dx²−y² − (dxz + dyz)/2 − dz² is −0.02, with z along the axis of Vzz. These counts move charge from anions to cations, so they compare only between sites with like neighbours, and to about 0.03 electron. A positive imbalance makes Vzz more positive, but uneven p orbitals, which aren't counted, often outweigh it.", "Where the asymmetry is near 1, Vzz's sign and axis say little.", "The remaining notes are on the crystal's structure and ground state.", "The crystal's relaxation moved far from the starting structure.", "Another structure of this formula, one from the Materials Project in space group Cm too but with its atoms arranged differently, lies 17 meV per atom below the crystal."]}, "run_times": {"this_property": ["r²SCAN single point with electric field gradients (24 atoms, 120 k-points): 26 s on 16 vCPUs (Intel Xeon).", "r²SCAN single point (24 atoms, 120 k-points): 23 s on 16 vCPUs (AMD EPYC).", "Together these used 13 vCPU-minutes."]}}